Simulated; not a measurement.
{"film": "amorphous InGaZnO₄", "defect": "one added H", "method": "Plane-wave PAW DFT in VASP 6.6.1, with the potentials In_d, Ga_d_GW, Zn, O and H, at 450 eV, in a periodic amorphous cell of about 72 metal atoms, made self-consistent at the one k-point (¼, ¼, ¼). Each run begins with a rough one in PBEsol, which in a charged cell gives a BRMIX warning, as it starts from neutral atoms. Every run is a single point at a structure that r²SCAN relaxed in our DFT code, in a cell that a learned potential had quenched. A defect's structure is a minimum from a search about one site. It needn't be the lowest there, nor its charge the stable one. The cell has one defect for about 100 O, and a uniform background cancels any charge. Its O are matched to the perfect film's by the least movement, which also names any vacant site, and a distance from the defect is from the nearest of that site and its H. r²SCAN and LAK are meta-GGAs, and HSE06 is a screened hybrid. A shift is a core electron's binding energy, as XPS sees it, less its element's mean in the perfect cell. An initial-state shift has no hole, and is that of the depth of r²SCAN's 1s level, for the metals too. A shift with the hole comes from the cost in total energy of taking an electron from one atom's O 1s, In 3d, Ga 2p or Zn 2p shell and out of the cell, while the valence electrons relax, without spin, and the atoms and the other core electrons are held. That cost less the 1s level's depth is set against its mean over eight O, or two atoms of that metal, drawn at random from the perfect cell, and the difference is added to the initial-state shift. A defect's cell is aligned with the perfect one on the levels of the half of the atoms that lie furthest from the defect. The atoms described are any hydroxyl's O, the nearest metal to any H on metal and, where electrons are trapped, the nearby metal or pair of metals whose spheres gain most s electrons in r²SCAN. Beside an H, those must also match the metals that hold the electrons in our DFT code. If that leaves no O or no metal, the most changed one is added, which is that within 4 Å whose 1s level the defect moves most, up or down. In, Ga and Zn count as bonded to O within 2.65, 2.35 and 2.5 Å, and to H within 2.45, 2.2 and 2.25, and H to O within 1.3. Sites with no such form, which can be most of them, give no value. Two sites that lead to one form count once, and a quantity is over those that have it in all its methods.", "film's_making": "The film is modelled by 8 cubic, periodic and stoichiometric cells of 168 atoms, with no surface and no hydrogen of their own. A learned potential cooled each from a melt, at 10 K/ps from 1,900 to 700 K, at no pressure. r²SCAN relaxed the cells to zero pressure, though a cube keeps a shear stress of about 1 GPa, and aged them: it put a vacancy (neutral, and +2) or a proton at each O, or a hydride beside each metal atom, relaxed, undid that and relaxed again, and kept any form that was over 0.04 eV lower with no O–O or metal–metal bond. A wider search can still find lower ones. A sputtered or ALD film isn't made so, and its structure may differ.", "known_errors": "An initial-state shift can have the wrong sign beside a defect: in our first 450 or so defects, r²SCAN's hole added 0.4 to 1.0 eV at a hydroxyl, and took 0.3 to 1.0 eV from a metal with trapped electrons, 0.2 ± 0.1 from a hydride's metal and 0.1 ± 0.2 from an O beside a vacancy. Beside a charged defect that was alone, with no free carriers, the shifts would be roughly 0.2 eV higher for each positive charge and lower for each negative one, which can be 100% of them, and that isn't added. The few drawn atoms leave the zero of the shifts with a hole unsure by about 0.04 eV, or 8% of a shift of 0.5 eV. In five defects' cells, a cutoff of 600 eV or four k-points moved r²SCAN's shifts by at most 0.01 eV, or 2% of their mean size. Between gases, such shifts were within about 5% of those of PySCF with all electrons, though each metal had only two or three gases. No larger cell was tried, and no second code has repeated a film.", "lab_check": "Against hydroxyls' measured O 1s shifts in eight crystalline hydroxides and oxyhydroxides, r²SCAN's were 14% (0.16 eV) off on average, mostly too small, which passes our bar of 25%. LAK's and HSE06's were 12% off. In amorphous InGaZnO₄, ZnGa₂O₄ and ZnAl₂O₄, seven separations of O 1s from a metal's line, less the same in that metal's own oxide, were 92% (0.23 eV) off in r²SCAN, which misses that bar, though the sources themselves scatter by 0.1 to 0.3 eV. The shifts of metal–metal bonds in GaSe and InSe had the right sign and were 33% too small, but are too few for a test. No shift at a vacancy or a hydride was checked.", "summary_of": "XPS shifts", "density_g/cm³": 5.84, "cells": 8, "the Ga 2p shift of a metal with a share of the trapped electrons at charge −1 (with two electrons trapped on metals), with the hole, in eV": {"values": 18, "how_many_of_those_are_of_a_form_that": {"lies over another that a wider search found at its site": 5, "is of a sort that in HSE06 is almost never as stable as charge +1, except in Ga-rich films with no In": 18, "leaves a lasting rearrangement of the film": 9, "is shallow in r²SCAN, and may ionise in a larger cell": 5}, "mean": {"r²SCAN": -0.53, "LAK": -0.58, "HSE06": -0.59}, "standard_deviation": {"r²SCAN": 0.24, "LAK": 0.25}, "least": {"r²SCAN": -1.03, "LAK": -1.13, "HSE06": -1.12}, "most": {"r²SCAN": -0.14, "LAK": -0.14, "HSE06": -0.17}}, "the Ga 2p shift of the most changed metal within 4 Å at charge +1, with the hole, in eV": {"values": 26, "how_many_of_those_are_of_a_form_that": {"leaves a lasting rearrangement of the film": 8, "lies over another that a wider search found at its site": 4}, "mean": {"r²SCAN": 0.28, "LAK": 0.28, "HSE06": 0.3}, "standard_deviation": {"r²SCAN": 0.24, "LAK": 0.24, "HSE06": 0.25}, "least": {"r²SCAN": -0.17, "LAK": -0.15, "HSE06": -0.16}, "most": {"r²SCAN": 0.65, "LAK": 0.66, "HSE06": 0.69}, "mean_by_the_atom's_neighbours,_or_for_a_hydroxyl's_H_by_its_O's": {"4 O (18 values)": {"r²SCAN": 0.32, "HSE06": 0.33}, "5 O (8 values)": {"r²SCAN": 0.2, "LAK": 0.23, "HSE06": 0.21}}}, "the Ga 2p shift of the nearest metal to an H on metal at charge −1, with the hole, in eV": {"values": 18, "how_many_of_those_are_of_a_form_that": {"is of a sort that usually isn't the lowest at this charge": 18, "relaxes to another structure in HSE06": 3, "leaves a lasting rearrangement of the film": 5, "lies over another that a wider search found at its site": 2}, "mean": {"r²SCAN": -0.17, "LAK": -0.17, "HSE06": -0.19}, "standard_deviation": {"r²SCAN": 0.24, "LAK": 0.24}, "least": {"r²SCAN": -0.47, "LAK": -0.49, "HSE06": -0.52}, "most": {"r²SCAN": 0.47, "LAK": 0.48, "HSE06": 0.5}, "mean_by_the_atom's_neighbours,_or_for_a_hydroxyl's_H_by_its_O's": {"3 O and 1 H (8 values)": {"r²SCAN": -0.07, "LAK": -0.09, "HSE06": -0.08}, "4 O and 1 H (8 values)": {"r²SCAN": -0.21, "LAK": -0.21, "HSE06": -0.23}}}, "the In 3d shift of a metal with a share of the trapped electrons at charge −1 (with two electrons trapped on metals), with the hole, in eV": {"values": 68, "how_many_of_those_are_of_a_form_that": {"is shallow in r²SCAN, and may ionise in a larger cell": 32, "leaves a lasting rearrangement of the film": 48, "lies over another that a wider search found at its site": 15, "is of a sort that in HSE06 is almost never as stable as charge +1, except in Ga-rich films with no In": 68, "relaxes to another structure in HSE06": 6}, "mean": {"r²SCAN": -0.45, "LAK": -0.46, "HSE06": -0.53}, "standard_deviation": {"r²SCAN": 0.27, "LAK": 0.28, "HSE06": 0.32}, "least": {"r²SCAN": -1.15, "LAK": -1.15, "HSE06": -1.4}, "most": {"r²SCAN": 0.35, "LAK": 0.4, "HSE06": 0.36}, "mean_by_the_atom's_neighbours,_or_for_a_hydroxyl's_H_by_its_O's": {"2 O (3 values)": {"r²SCAN": -0.43, "LAK": -0.38, "HSE06": -0.51}, "3 O (19 values)": {"r²SCAN": -0.33, "LAK": -0.33, "HSE06": -0.38}, "4 O (32 values)": {"r²SCAN": -0.52, "LAK": -0.53, "HSE06": -0.61}, "5 O (14 values)": {"r²SCAN": -0.46, "LAK": -0.49, "HSE06": -0.56}}}, "the In 3d shift of the most changed metal within 4 Å at charge +1, with the hole, in eV": {"values": 13, "how_many_of_those_are_of_a_form_that": {"leaves a lasting rearrangement of the film": 4, "lies over another that a wider search found at its site": 1}, "mean": {"r²SCAN": 0.11, "LAK": 0.12, "HSE06": 0.11}, "standard_deviation": {"LAK": 0.33, "HSE06": 0.34}, "least": {"r²SCAN": -0.62, "LAK": -0.63, "HSE06": -0.65}, "most": {"r²SCAN": 0.62, "LAK": 0.63, "HSE06": 0.68}, "mean_by_the_atom's_neighbours,_or_for_a_hydroxyl's_H_by_its_O's": {"5 O (7 values)": {"r²SCAN": 0.29, "HSE06": 0.32}, "6 O (6 values)": {"r²SCAN": -0.11, "LAK": -0.11, "HSE06": -0.13}}}, "the In 3d shift of the nearest metal to an H on metal at charge −1, with the hole, in eV": {"values": 17, "how_many_of_those_are_of_a_form_that": {"lies over another that a wider search found at its site": 1, "is of a sort that usually isn't the lowest at this charge": 17, "leaves a lasting rearrangement of the film": 8}, "mean": {"r²SCAN": -0.05, "LAK": -0.04, "HSE06": -0.06}, "standard_deviation": {"r²SCAN": 0.21, "LAK": 0.22, "HSE06": 0.22}, "least": {"r²SCAN": -0.51, "LAK": -0.49, "HSE06": -0.53}, "most": {"r²SCAN": 0.24, "LAK": 0.24, "HSE06": 0.24}, "mean_by_the_atom's_neighbours,_or_for_a_hydroxyl's_H_by_its_O's": {"4 O and 1 H (9 values)": {"r²SCAN": 0.03, "LAK": 0.04, "HSE06": 0.02}, "5 O and 1 H (8 values)": {"r²SCAN": -0.14, "LAK": -0.13, "HSE06": -0.16}}}, "the O 1s shift of a hydroxyl's O at charge +1, with the hole, in eV": {"values": 66, "how_many_of_those_are_of_a_form_that": {"lies over another that a wider search found at its site": 13, "leaves a lasting rearrangement of the film": 21, "relaxes to another structure in HSE06": 1}, "mean": {"r²SCAN": 1.4, "LAK": 1.53, "HSE06": 1.41}, "standard_deviation": {"r²SCAN": 0.44, "LAK": 0.44, "HSE06": 0.45}, "least": {"r²SCAN": 0.44, "LAK": 0.58, "HSE06": 0.42}, "most": {"r²SCAN": 2.35, "LAK": 2.47, "HSE06": 2.41}, "mean_by_the_atom's_neighbours,_or_for_a_hydroxyl's_H_by_its_O's": {"GaZn (4 values)": {"r²SCAN": 1.44, "LAK": 1.56, "HSE06": 1.45}, "GaZn2 (7 values)": {"r²SCAN": 1.52, "LAK": 1.64, "HSE06": 1.52}, "In2 (4 values)": {"r²SCAN": 0.68, "LAK": 0.81, "HSE06": 0.67}, "In2Ga (7 values)": {"r²SCAN": 1.63, "LAK": 1.78, "HSE06": 1.65}, "In2Zn (4 values)": {"r²SCAN": 1.35, "LAK": 1.45, "HSE06": 1.36}, "In3 (3 values)": {"r²SCAN": 1.58, "LAK": 1.74, "HSE06": 1.6}, "InGa (9 values)": {"r²SCAN": 1.16, "LAK": 1.29, "HSE06": 1.18}, "InGaZn (8 values)": {"r²SCAN": 1.59, "LAK": 1.71, "HSE06": 1.61}, "InZn (4 values)": {"r²SCAN": 1.04, "LAK": 1.2, "HSE06": 1.04}, "InZn2 (12 values)": {"r²SCAN": 1.41, "LAK": 1.53, "HSE06": 1.41}}}, "the O 1s shift of a hydroxyl's O at charge −1 (with two electrons trapped on metals), with the hole, in eV": {"values": 64, "how_many_of_those_are_of_a_form_that": {"is shallow in r²SCAN, and may ionise in a larger cell": 30, "leaves a lasting rearrangement of the film": 41, "lies over another that a wider search found at its site": 15, "is of a sort that in HSE06 is almost never as stable as charge +1, except in Ga-rich films with no In": 64, "relaxes to another structure in HSE06": 4}, "mean": {"r²SCAN": 1.1, "LAK": 1.21, "HSE06": 1.08}, "standard_deviation": {"r²SCAN": 0.46, "LAK": 0.47, "HSE06": 0.48}, "least": {"r²SCAN": 0.0, "LAK": 0.07, "HSE06": -0.04}, "most": {"r²SCAN": 2.18, "LAK": 2.33, "HSE06": 2.22}, "mean_by_the_atom's_neighbours,_or_for_a_hydroxyl's_H_by_its_O's": {"Ga2 (5 values)": {"r²SCAN": 1.43, "LAK": 1.57, "HSE06": 1.44}, "Ga2Zn (3 values)": {"r²SCAN": 1.04, "LAK": 1.13, "HSE06": 1.0}, "GaZn (7 values)": {"r²SCAN": 0.83, "LAK": 0.93, "HSE06": 0.8}, "GaZn2 (3 values)": {"r²SCAN": 1.29, "LAK": 1.4, "HSE06": 1.27}, "In2Zn (5 values)": {"r²SCAN": 0.84, "LAK": 0.94, "HSE06": 0.82}, "InGa (11 values)": {"r²SCAN": 1.21, "LAK": 1.35, "HSE06": 1.21}, "InGaZn (5 values)": {"r²SCAN": 1.15, "LAK": 1.25, "HSE06": 1.13}, "InZn (3 values)": {"r²SCAN": 0.56, "LAK": 0.68, "HSE06": 0.54}, "InZn2 (14 values)": {"r²SCAN": 1.15, "LAK": 1.25, "HSE06": 1.13}}}, "the O 1s shift of the most changed O within 4 Å at charge −1, with the hole, in eV": {"values": 66, "how_many_of_those_are_of_a_form_that": {"lies over another that a wider search found at its site": 5, "is of a sort that usually isn't the lowest at this charge": 66, "leaves a lasting rearrangement of the film": 22, "relaxes to another structure in HSE06": 3}, "mean": {"LAK": -0.32, "HSE06": -0.32}, "standard_deviation": {"r²SCAN": 0.44, "LAK": 0.45, "HSE06": 0.46}, "least": {"r²SCAN": -1.22, "LAK": -1.22, "HSE06": -1.24}, "most": {"r²SCAN": 0.81, "LAK": 0.84, "HSE06": 0.85}, "mean_by_the_atom's_neighbours,_or_for_a_hydroxyl's_H_by_its_O's": {"Ga2Zn (4 values)": {"r²SCAN": -0.33, "LAK": -0.33, "HSE06": -0.35}, "GaZn2 (4 values)": {"r²SCAN": -0.43, "LAK": -0.44, "HSE06": -0.48}, "In2Ga (8 values)": {"r²SCAN": -0.61, "LAK": -0.6, "HSE06": -0.63}, "In2GaZn (5 values)": {"r²SCAN": -0.36, "LAK": -0.38, "HSE06": -0.37}, "In3 (3 values)": {"r²SCAN": -0.89, "LAK": -0.89, "HSE06": -0.9}, "InGa2 (4 values)": {"r²SCAN": 0.29, "HSE06": 0.3}, "InGaZn (5 values)": {"r²SCAN": -0.35, "LAK": -0.35, "HSE06": -0.37}, "InGaZn2 (16 values)": {"r²SCAN": -0.04, "LAK": -0.06, "HSE06": -0.05}}}, "the Zn 2p shift of a metal with a share of the trapped electrons at charge −1 (with two electrons trapped on metals), with the hole, in eV": {"values": 24, "how_many_of_those_are_of_a_form_that": {"lies over another that a wider search found at its site": 5, "is of a sort that in HSE06 is almost never as stable as charge +1, except in Ga-rich films with no In": 24, "is shallow in r²SCAN, and may ionise in a larger cell": 10, "leaves a lasting rearrangement of the film": 13, "relaxes to another structure in HSE06": 1}, "mean": {"r²SCAN": -0.1, "LAK": -0.15, "HSE06": -0.17}, "standard_deviation": {"r²SCAN": 0.32, "LAK": 0.36, "HSE06": 0.38}, "least": {"r²SCAN": -0.87, "LAK": -0.95, "HSE06": -1.06}, "most": {"r²SCAN": 0.35, "LAK": 0.35, "HSE06": 0.32}, "mean_by_the_atom's_neighbours,_or_for_a_hydroxyl's_H_by_its_O's": {"3 O (20 values)": {"r²SCAN": -0.14, "LAK": -0.19, "HSE06": -0.22}, "4 O (3 values)": {"r²SCAN": 0.03, "LAK": 0.0, "HSE06": -0.03}}}, "the Zn 2p shift of the most changed metal within 4 Å at charge +1, with the hole, in eV": {"values": 27, "how_many_of_those_are_of_a_form_that": {"lies over another that a wider search found at its site": 8, "leaves a lasting rearrangement of the film": 9, "relaxes to another structure in HSE06": 1}, "mean": {"r²SCAN": 0.14, "LAK": 0.14, "HSE06": 0.15}, "standard_deviation": {"r²SCAN": 0.32, "LAK": 0.33, "HSE06": 0.33}, "least": {"r²SCAN": -0.43, "LAK": -0.45, "HSE06": -0.46}, "most": {"r²SCAN": 0.67, "LAK": 0.7, "HSE06": 0.71}, "mean_by_the_atom's_neighbours,_or_for_a_hydroxyl's_H_by_its_O's": {"4 O (16 values)": {"r²SCAN": 0.12, "LAK": 0.11, "HSE06": 0.12}, "5 O (9 values)": {"r²SCAN": 0.06, "LAK": 0.09, "HSE06": 0.07}}}, "the Zn 2p shift of the nearest metal to an H on metal at charge −1, with the hole, in eV": {"values": 31, "how_many_of_those_are_of_a_form_that": {"is of a sort that usually isn't the lowest at this charge": 31, "leaves a lasting rearrangement of the film": 9, "lies over another that a wider search found at its site": 2}, "mean": {"r²SCAN": -0.04, "LAK": -0.06, "HSE06": -0.06}, "standard_deviation": {"r²SCAN": 0.24, "LAK": 0.25, "HSE06": 0.24}, "least": {"r²SCAN": -0.56, "LAK": -0.54, "HSE06": -0.62}, "most": {"r²SCAN": 0.52, "LAK": 0.5, "HSE06": 0.49}, "mean_by_the_atom's_neighbours,_or_for_a_hydroxyl's_H_by_its_O's": {"3 O and 1 H (19 values)": {"r²SCAN": 0.03, "LAK": 0.0, "HSE06": 0.01}, "4 O and 1 H (12 values)": {"r²SCAN": -0.15, "LAK": -0.16, "HSE06": -0.16}}}, "the change from the perfect film in the mean initial-state shift of the O other than a hydroxyl's within 4 Å of the defect at charge +1, in eV": {"values": 66, "how_many_of_those_are_of_a_form_that": {"lies over another that a wider search found at its site": 13, "leaves a lasting rearrangement of the film": 21, "relaxes to another structure in HSE06": 1}, "mean": {"r²SCAN": 0.08}, "standard_deviation": {"r²SCAN": 0.1}, "most": {"r²SCAN": 0.23}}, "the change from the perfect film in the mean initial-state shift of the O other than a hydroxyl's within 4 Å of the defect at charge −1 (with two electrons trapped on metals), in eV": {"values": 64, "how_many_of_those_are_of_a_form_that": {"is shallow in r²SCAN, and may ionise in a larger cell": 30, "leaves a lasting rearrangement of the film": 41, "lies over another that a wider search found at its site": 15, "is of a sort that in HSE06 is almost never as stable as charge +1, except in Ga-rich films with no In": 64, "relaxes to another structure in HSE06": 4}, "mean": {"r²SCAN": -0.05}, "standard_deviation": {"r²SCAN": 0.12}, "least": {"r²SCAN": -0.4}}, "the change from the perfect film in the mean initial-state shift of the O within 4 Å of the defect at charge −1, in eV": {"values": 66, "how_many_of_those_are_of_a_form_that": {"lies over another that a wider search found at its site": 5, "is of a sort that usually isn't the lowest at this charge": 66, "leaves a lasting rearrangement of the film": 22, "relaxes to another structure in HSE06": 3}, "mean": {"r²SCAN": -0.12}, "standard_deviation": {"r²SCAN": 0.09}, "most": {"r²SCAN": 0.19}}, "the change from the perfect film in the number of the cell's O other than a hydroxyl's with an initial-state shift of over +0.8 eV at charge +1": {"values": 66, "how_many_of_those_are_of_a_form_that": {"lies over another that a wider search found at its site": 13, "leaves a lasting rearrangement of the film": 21, "relaxes to another structure in HSE06": 1}, "mean": {"r²SCAN": 0.42}, "standard_deviation": {"r²SCAN": 0.91}, "least": {"r²SCAN": -2.0}, "most": {"r²SCAN": 3.0}}, "the change from the perfect film in the number of the cell's O other than a hydroxyl's with an initial-state shift of over +0.8 eV at charge −1 (with two electrons trapped on metals)": {"values": 64, "how_many_of_those_are_of_a_form_that": {"is shallow in r²SCAN, and may ionise in a larger cell": 30, "leaves a lasting rearrangement of the film": 41, "lies over another that a wider search found at its site": 15, "is of a sort that in HSE06 is almost never as stable as charge +1, except in Ga-rich films with no In": 64, "relaxes to another structure in HSE06": 4}, "mean": {"r²SCAN": -0.05}, "standard_deviation": {"r²SCAN": 0.97}, "least": {"r²SCAN": -2.0}, "most": {"r²SCAN": 2.0}}, "the change from the perfect film in the number of the cell's O with an initial-state shift of over +0.8 eV at charge −1": {"values": 66, "how_many_of_those_are_of_a_form_that": {"lies over another that a wider search found at its site": 5, "is of a sort that usually isn't the lowest at this charge": 66, "leaves a lasting rearrangement of the film": 22, "relaxes to another structure in HSE06": 3}, "mean": {"r²SCAN": -0.03}, "standard_deviation": {"r²SCAN": 0.78}, "least": {"r²SCAN": -2.0}, "most": {"r²SCAN": 2.0}}}